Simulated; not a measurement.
{"title": "On ZnF₂(110) with one added ZnF₂ unit, one Zn atom takes 2 Me₂amd in exchange for the surface's halide", "sort": "ligand exchange", "process": "A model of a step in thermal atomic layer etching. Materials and reagents are varied systematically, so this pair needn't be a known or workable etch.", "surface": "ZnF₂(110) with one added ZnF₂ unit. The reacting atom is the added Zn. It starts with 5 F as neighbours, of which no F is terminal.", "notation": "Each energy is that of its equation's right side less the left, so it's negative where energy is released. What isn't in square brackets is a gas. Me₂amd is N,N'-dimethylacetamidinate.", "series": [{"series": "On fluorides and fluorinated surfaces, a metal atom takes 2 Me₂amd in exchange for the surface's halide", "what_changes": "the surface", "here": "ZnF₂(110) with one added ZnF₂ unit"}, {"series": "On ZnF₂(110) with one added ZnF₂ unit, one Zn atom takes 2 of an anionic ligand in exchange for the surface's halide", "what_changes": "the ligand", "here": "Me₂amd"}, {"series": "On ZnF₂(110) with one added ZnF₂ unit, one Zn atom takes one Me₂amd after another", "what_changes": "their number", "here": 2}, {"series": "On fluorides and fluorinated surfaces, a metal atom takes as many Me₂amd as its valence", "what_changes": "the surface", "here": "ZnF₂(110) with one added ZnF₂ unit"}], "method": {"slab": "The slab was cut from the crystal, at r²SCAN+rVV10's lattice, as a stoichiometric and nonpolar one whose ending the learned potential PET-MAD chose. Both its sides were relaxed in r²SCAN+rVV10 before its lowest atoms were held. One formula unit was then put on top, in the lowest place that the potential found, as a model of a rough surface. For this record DFT relaxed all but the 40 held atoms of the slab's 147 (Zn₄₉F₉₈), in a periodic cell of 13.24 by 14.13 Å at 62° (1.65 nm²) that is 30 Å high.", "dft": "Plane-wave PAW DFT in our DFT code, with a cutoff of 570 eV (around which the plane waves fade out), the Γ point alone, Gaussian smearing of 0.02 eV and a dipole correction. Each gas is one molecule in a box, at the same cutoff. Structures were converged on r²SCAN+rVV10's own forces, to 0.03 eV/Å unless a doubt says otherwise, by our optimiser, in which a learned potential only chooses the next point. Each energy is then a single point with a search for lower electronic states, magnetic ones included. The values in HSE06-D3(BJ), rev-vdW-DF2, RPBE and ωB97M-V are such single points on r²SCAN+rVV10's structures, and not those methods' own minima or saddles. RPBE has no dispersion term, so can put a state that dispersion binds, as it does a large adsorbed molecule, far too high.", "search": "Each changed surface was searched with the potential PET-MAD-S 1.6, learned from r²SCAN without spin, with D3(BJ) added, in 144 to 480 relaxations from random starts, short hot dynamics, ligands placed anew and hops of anions. Only forms in which every ligand is whole and bonded to the reacting atom, and no other metal atom has moved by over 1.6 Å, were counted. Those counts include a deeper search, from new starts and with more moves of anions, for the surface with 2 Me₂amd on its Zn atom and 2 F fewer and the surface without its Zn atom and 2 F. The vacancy was also searched without the limit on moves, which gained 0.1 eV at most. Molecules' shapes and spins were searched with the learned potential OrbMol-v2. DFT relaxed the lowest one or few of each, and its own lowest is given. A lower form may exist.", "crystal": "The bulk crystal is ZnF₂ in the space group P4_2/mnm, relaxed in r²SCAN+rVV10, with a 5×5×7 mesh of k-points."}, "known_errors": ["This sort missed our check against the temperatures at which chlorosilanes and TiCl₄ begin to etch fluoride powders, which tests only an order. Over 17 cases, the energy of an atom's whole removal from one flat face in r²SCAN+rVV10 put 28 of 38 like pairs (74%) in the measured order, where the mark was 75% and chance gives 50%. Those cases rest on seven slabs, and no other ligand or sort of surface was tested.", "A search with twice the effort and another seed led DFT to a form of one of the changed surfaces over 0.1 eV lower in 11 of 46 repeated cases (by up to 1.33 eV). Those repeats were made without any deeper search. On halides, slabs with 1.5 to 2.1 times the atoms changed 12 cases' energies by 0.076 eV on average (2.1% of their mean size), and by at most 0.22. VASP, on the same structures and where it found the same total moments, changed 26 cases' energies by 0.035 eV on average (1.3% of their mean size), and by at most 0.18. A finer k-mesh changed 24 cases' energies by 0.007 eV on average (0.2% of their mean size), and by at most 0.08.", "With two or more ligands on the atom, one search alone can miss a far lower form. ", "Molecules and crystals passed our check of the changes between like cases, against measured or tabulated enthalpies, which include the vibrations that these energies lack. r²SCAN+rVV10's mean errors, with their shares of the enthalpies' mean size, were 0.17 eV (5%) for 19 sublimations of halides, 0.10 eV (9%) for 13 gaseous dimers and adducts, 0.31 eV (33%) for 9 gas reactions that each exchange two to four F for Cl (half of it from InF₃ alone) and 0.33 eV (35%) for 4 reactions that form gaseous acetylacetonates. In the first two groups its values mostly lie above the enthalpies. On r²SCAN+rVV10's structures the four shares were 4, 8, 50 and 52% in HSE06-D3(BJ); 11, 10, 39 and 46% in rev-vdW-DF2; 43, 42, 41 and 53% in RPBE; 4, 5, 35 and 24% in ωB97M-V.", "Energies are electronic ones, extrapolated to no smearing, with no zero-point, thermal or entropy terms and no spin–orbit coupling. They hold for this slab and coverage, and the slab's size wasn't varied for this case.", "These are differences between minima. No barrier was calculated, nor any decomposition of the ligands, and each gas is the one written molecule, though some would condense or form larger ones."], "values": [{"quantity": "energy to take up the last ligand from its acid", "definition": "[the surface with 1 Me₂amd on its Zn atom and 1 F fewer] + H(Me₂amd) → [the surface with 2 Me₂amd on its Zn atom and 2 F fewer] + HF", "eV": {"r²SCAN+rVV10": -0.33, "HSE06-D3(BJ)": -0.4, "rev-vdW-DF2": -0.36, "RPBE": 0.47, "ωB97M-V": -0.33}, "agreement": "The 4 methods with dispersion agree on the sign, and span 0.07 eV, or 21% of r²SCAN+rVV10's value. RPBE, without dispersion, has the opposite sign to r²SCAN+rVV10."}, {"quantity": "energy for the atom to leave with its ligands", "definition": "[the surface with 2 Me₂amd on its Zn atom and 2 F fewer] → [the surface without its Zn atom and 2 F] + Zn(Me₂amd)₂", "eV": {"r²SCAN+rVV10": 3.38, "HSE06-D3(BJ)": 2.89, "rev-vdW-DF2": 2.72, "RPBE": -0.07, "ωB97M-V": 3.3}, "agreement": "The 4 methods with dispersion agree on the sign, and span 0.66 eV, or 20% of r²SCAN+rVV10's value. RPBE, without dispersion, has the opposite sign to r²SCAN+rVV10."}, {"quantity": "energy for the atom to leave as its plain halide", "definition": "[the starting surface] → [the surface without its Zn atom and 2 F] + ZnF₂", "eV": {"r²SCAN+rVV10": 2.56, "HSE06-D3(BJ)": 2.16, "rev-vdW-DF2": 1.79, "RPBE": 0.72, "ωB97M-V": 2.41}, "agreement": "The 4 methods with dispersion agree on the sign, and span 0.77 eV, or 30% of r²SCAN+rVV10's value. RPBE, without dispersion, has the same sign as r²SCAN+rVV10."}, {"quantity": "energy of the whole removal from this site", "definition": "[the starting surface] + 2 H(Me₂amd) → [the surface without its Zn atom and 2 F] + Zn(Me₂amd)₂ + 2 HF", "eV": {"r²SCAN+rVV10": 2.49, "HSE06-D3(BJ)": 2.02, "rev-vdW-DF2": 1.84, "RPBE": 1.05, "ωB97M-V": 2.37}, "agreement": "The 4 methods with dispersion agree on the sign, and span 0.65 eV, or 26% of r²SCAN+rVV10's value. RPBE, without dispersion, has the same sign as r²SCAN+rVV10."}, {"quantity": "energy of the whole removal from the bulk crystal", "definition": "[one Zn atom's share of the bulk crystal] + 2 H(Me₂amd) → Zn(Me₂amd)₂ + 2 HF", "eV": {"r²SCAN+rVV10": 2.78, "HSE06-D3(BJ)": 2.44, "rev-vdW-DF2": 2.22, "RPBE": 1.6, "ωB97M-V": 2.7}, "agreement": "The 4 methods with dispersion agree on the sign, and span 0.56 eV, or 20% of r²SCAN+rVV10's value. RPBE, without dispersion, has the same sign as r²SCAN+rVV10."}], "states": {"about": "All of these are r²SCAN+rVV10's, unless a key names another method. An atom's number is its place in the cell, and a bonded neighbour is any atom within about 1.3 times the sum of the covalent radii. A slab's gap and edges are those of the whole thin slab at its k-points, surface states and underside included, so they aren't the material's own. Where a molecule has no bound empty level, its LUMO is a state of its box. The dipole is the whole cell's, and is positive where its positive end is on top. Numbers differ from state to state. Positions are those of the reacting atom, its ligands and their bonded neighbours, or of the atoms around a vacancy, with the vacuum along +z.", "each": [{"state": "the starting surface", "formula": "Zn₄₉F₉₈", "bonded_neighbours_Å": {"Zn145": "F146 1.90, F147 1.90, F131 2.05, F130 2.05, F100 2.15"}, "bonds_that_tie_it_to_the_surface_Å": {"Zn145": [1.9, 1.9, 2.05, 2.05, 2.15]}, "bader_charges_e": {"Zn145": 1.5}, "gap_eV": {"r²SCAN+rVV10": 3.8, "HSE06-D3(BJ)": 5.57}, "band_edges_from_the_vacuum_eV": {"r²SCAN+rVV10": {"highest_filled": -8.2, "lowest_empty": -4.39}, "HSE06-D3(BJ)": {"highest_filled": -9.48, "lowest_empty": -3.92}}, "dipole_e_Å": 0.12, "positions_Å": "F100 11.35 7.80 13.61; F130 13.14 6.45 15.10; F131 13.14 9.15 15.11; Zn145 11.72 7.80 15.73; F146 10.47 6.38 15.80; F147 10.47 9.23 15.80"}, {"state": "the surface with 1 Me₂amd on its Zn atom and 1 F fewer", "formula": "Zn₄₉C₄H₉N₂F₉₇", "other_starts_relaxed_by_dft_lie_higher_by_eV": [0.24, 0.25, 0.39], "bonded_neighbours_Å": {"Zn145": "F146 1.92, F130 2.03, F100 2.11, F131 2.16, N147 2.02"}, "bonds_that_tie_it_to_the_surface_Å": {"Zn145": [1.92, 2.03, 2.11, 2.16]}, "ligands'_bonds_to_metal_atoms_Å": ["Me₂amd: N147–Zn43 2.04, N147–Zn145 2.02, N151–Zn42 2.05"], "rise_from_its_starting_place_Å": -0.04, "bader_charges_e": {"Zn145": 1.39, "N147": -1.18, "N151": -1.27, "sum over the ligands": -0.37}, "gap_eV": {"r²SCAN+rVV10": 3.03, "HSE06-D3(BJ)": 4.27}, "dipole_e_Å": 1.05}, {"state": "the surface with 2 Me₂amd on its Zn atom and 2 F fewer", "formula": "Zn₄₉C₈H₁₈N₄F₉₆", "other_starts_relaxed_by_dft_lie_higher_by_eV": [0.0, 0.31, 0.31], "bonded_neighbours_Å": {"Zn145": "N161 1.88, N146 1.97, F130 1.98, F100 2.12"}, "bonds_that_tie_it_to_the_surface_Å": {"Zn145": [1.98, 2.12]}, "ligands'_bonds_to_metal_atoms_Å": ["Me₂amd: N146–Zn43 2.06, N146–Zn145 1.97, N150–Zn42 2.02", "Me₂amd: N161–Zn145 1.88, N165–Zn44 2.04"], "rise_from_its_starting_place_Å": 0.27, "bader_charges_e": {"Zn145": 1.27, "N146": -1.2, "N150": -1.27, "N161": -1.29, "N165": -1.26, "sum over the ligands": -0.86}, "gap_eV": {"r²SCAN+rVV10": 2.3, "HSE06-D3(BJ)": 3.37}, "band_edges_from_the_vacuum_eV": {"r²SCAN+rVV10": {"highest_filled": -5.1, "lowest_empty": -2.8}, "HSE06-D3(BJ)": {"highest_filled": -5.69, "lowest_empty": -2.32}}, "dipole_e_Å": 1.57, "positions_Å": "Zn42 9.97 3.16 13.95; Zn43 9.76 6.12 13.95; Zn44 10.00 9.39 14.25; F100 11.28 7.76 14.01; F130 13.14 6.28 15.19; Zn145 11.53 7.08 16.00; N146 10.01 5.82 15.97; C147 8.95 6.48 16.80; C148 10.33 4.58 16.56; C149 10.82 4.62 17.98; N150 10.22 3.47 15.93; C151 10.53 2.22 16.63; H152 8.05 5.85 16.82; H153 9.28 6.67 17.82; H154 8.69 7.43 16.35; H155 11.73 4.03 18.07; H156 11.04 5.64 18.30; H157 10.09 4.21 18.68; H158 9.93 1.43 16.19; H159 10.28 2.27 17.69; H160 11.58 1.97 16.51; N161 11.92 8.52 17.15; C162 13.20 8.54 17.84; C163 11.18 9.62 17.07; C164 11.59 10.80 17.91; N165 10.11 9.67 16.27; C166 9.07 10.62 16.69; H167 13.64 7.55 17.81; H168 13.90 9.23 17.35; H169 13.10 8.83 18.89; H170 12.62 11.06 17.64; H171 10.97 11.67 17.72; H172 11.58 10.57 18.97; H173 9.24 11.65 16.34; H174 8.12 10.29 16.29; H175 8.97 10.65 17.78"}, {"state": "H(Me₂amd)", "formula": "C₄H₁₀N₂", "other_starts_relaxed_by_dft_lie_higher_by_eV": [0.05], "bonded_neighbours_Å": {"H1": "N2 1.00"}, "bader_charges_e": {"H1": 0.39, "N6": -1.24}}, {"state": "HF", "formula": "HF", "bonded_neighbours_Å": {"H1": "F2 0.92"}, "bader_charges_e": {"H1": 0.72, "F2": -0.72}}, {"state": "the surface without its Zn atom and 2 F", "formula": "Zn₄₈F₉₆", "bonded_neighbours_Å": {"F100": "Zn43 2.00, Zn44 2.00, Zn24 2.08", "F130": "Zn24 1.93, Zn22 1.93", "F131": "Zn24 1.93, Zn26 1.93", "Zn43": "F87 1.96, F100 2.00, F97 2.00, F120 2.00, F123 2.00", "Zn44": "F91 1.96, F103 2.00, F100 2.00, F123 2.00, F126 2.00"}, "gap_eV": {"r²SCAN+rVV10": 3.8, "HSE06-D3(BJ)": 5.56}, "dipole_e_Å": -0.01, "positions_Å": "Zn43 9.97 6.24 13.81; Zn44 9.97 9.36 13.81; F100 11.21 7.80 13.89; F130 13.21 6.24 15.13; F131 13.22 9.36 15.13"}, {"state": "Zn(Me₂amd)₂", "formula": "ZnC₈H₁₈N₄", "bonded_neighbours_Å": {"Zn1": "N6 2.02, N17 2.02, N21 2.02, N2 2.02, C19 2.42, C4 2.42"}, "bader_charges_e": {"Zn1": 1.22, "N2": -1.3, "N6": -1.3, "N17": -1.3, "N21": -1.3}, "homo_lumo_gap_eV": {"r²SCAN+rVV10": 4.28, "HSE06-D3(BJ)": 4.53}, "positions_Å": "Zn1 9.93 9.33 10.34; N2 8.19 8.30 10.17; C3 7.26 7.41 10.80; C4 8.04 8.75 8.93; C5 6.89 8.41 8.04; N6 9.03 9.55 8.54; C7 9.05 10.16 7.24; H8 6.26 7.85 10.92; H9 7.14 6.46 10.26; H10 7.62 7.17 11.80; H11 7.24 7.86 7.17; H12 6.42 9.33 7.66; H13 6.13 7.82 8.54; H14 9.98 10.72 7.13; H15 9.03 9.42 6.43; H16 8.22 10.86 7.07; N17 11.80 8.85 10.93; C18 12.92 7.96 10.80; C19 11.81 9.89 11.75; C20 12.99 10.21 12.62; N21 10.68 10.59 11.72; C22 10.46 11.75 12.54; H23 12.67 7.18 10.09; H24 13.19 7.47 11.75; H25 13.82 8.47 10.43; H26 12.85 11.13 13.18; H27 13.89 10.32 12.00; H28 13.18 9.39 13.31; H29 10.51 11.54 13.61; H30 11.16 12.57 12.33; H31 9.46 12.13 12.33"}, {"state": "ZnF₂", "formula": "ZnF₂", "bonded_neighbours_Å": {"Zn1": "F3 1.71, F2 1.71"}, "bader_charges_e": {"Zn1": 1.36, "F3": -0.68}}]}, "run_times": ["r²SCAN+rVV10 relaxation in our DFT code, with the learned potential PET-MAD choosing the steps, 11 runs (144 to 175 atoms): 62 to 389 s each on 16 vCPUs (AMD EPYC, Intel Xeon).", "r²SCAN+rVV10 single point in our DFT code, with a search for lower electronic states, 11 runs (144 to 175 atoms): 62 to 415 s each on 16 vCPUs (AMD EPYC, AMD EPYC 9755, Intel Xeon).", "search for low forms with the learned potential PET-MAD and D3(BJ), 8 runs (144 to 175 atoms): 1,535 to 5,389 s each on 16 vCPUs (AMD EPYC, Intel Xeon).", "rev-vdW-DF2 single point in our DFT code, with a search for lower electronic states, 5 runs (144 to 175 atoms): 82 to 203 s each on 16 vCPUs (Intel Xeon, Intel Xeon 6975P-C).", "RPBE single point in our DFT code, with a search for lower electronic states, 5 runs (144 to 175 atoms): 43 to 118 s each on 16 vCPUs (AMD EPYC, Intel Xeon).", "HSE06-D3(BJ) single point in our DFT code, with a search for lower electronic states, 3 runs (144 to 147 atoms): 328 to 779 s each on 16 vCPUs (AMD EPYC, Intel Xeon).", "ωB97M-V single point in our DFT code, with a search for lower electronic states, 3 runs (144 to 147 atoms): 1,286 to 1,938 s each on 16 vCPUs (AMD EPYC, Intel Xeon).", "HSE06-D3(BJ) single point in our DFT code, with a search for lower electronic states, 2 runs (161 to 175 atoms): 21 to 22 s each on one H100.", "ωB97M-V single point in our DFT code, with a search for lower electronic states, 2 runs (161 to 175 atoms): 53 to 59 s each on one H100.", "search for a molecule's low forms with the learned potential OrbMol-v2, 4 runs (2 to 31 atoms): 10 to 80 s each on 8 vCPUs (AMD EPYC, Intel Xeon).", "r²SCAN+rVV10 relaxation of a molecule in our DFT code, with the learned potential OrbMol-v2 choosing the steps, 5 runs (2 to 31 atoms): 12 to 89 s each on 16 vCPUs (AMD EPYC).", "r²SCAN+rVV10 single point of a molecule in our DFT code, with a search for lower electronic states, 4 runs (2 to 16 atoms): 30 to 47 s each on 8 vCPUs (AMD EPYC).", "rev-vdW-DF2 single point of a molecule in our DFT code, with a search for lower electronic states, 3 runs (2 to 16 atoms): 16 to 47 s each on 8 vCPUs (AMD EPYC).", "RPBE single point of a molecule in our DFT code, with a search for lower electronic states, 3 runs (2 to 16 atoms): 9 to 29 s each on 8 vCPUs (AMD EPYC).", "HSE06-D3(BJ) single point of a molecule in our DFT code, with a search for lower electronic states (16 atoms): 27 s on 16 vCPUs (AMD EPYC).", "ωB97M-V single point of a molecule in our DFT code, with a search for lower electronic states (16 atoms): 129 s on 16 vCPUs (AMD EPYC).", "HSE06-D3(BJ) single point of a molecule in our DFT code, with a search for lower electronic states, 2 runs (2 to 3 atoms): 19 to 22 s each on 8 vCPUs (AMD EPYC).", "ωB97M-V single point of a molecule in our DFT code, with a search for lower electronic states, 2 runs (2 to 3 atoms): 60 to 66 s each on 8 vCPUs (AMD EPYC).", "r²SCAN+rVV10 single point of a molecule in our DFT code, with a search for lower electronic states (31 atoms): 50 s on 16 vCPUs (AMD EPYC).", "rev-vdW-DF2 single point of a molecule in our DFT code, with a search for lower electronic states (31 atoms): 47 s on 16 vCPUs (AMD EPYC).", "RPBE single point of a molecule in our DFT code, with a search for lower electronic states (31 atoms): 29 s on 16 vCPUs (Intel Xeon).", "HSE06-D3(BJ) single point of a molecule in our DFT code, with a search for lower electronic states (31 atoms): 15 s on one H200.", "ωB97M-V single point of a molecule in our DFT code, with a search for lower electronic states (31 atoms): 34 s on one H200.", "r²SCAN+rVV10 single point of the bulk crystal in our DFT code, with a search for lower electronic states (6 atoms): 3 s on 16 vCPUs (AMD EPYC).", "rev-vdW-DF2 single point of the bulk crystal in our DFT code, with a search for lower electronic states (6 atoms): 4 s on 16 vCPUs (AMD EPYC).", "RPBE single point of the bulk crystal in our DFT code, with a search for lower electronic states (6 atoms): 3 s on 16 vCPUs (AMD EPYC).", "HSE06-D3(BJ) single point of the bulk crystal in our DFT code, with a search for lower electronic states (6 atoms): 47 s on 16 vCPUs (AMD EPYC).", "ωB97M-V single point of the bulk crystal in our DFT code, with a search for lower electronic states (6 atoms): 15 s on one H200."]}